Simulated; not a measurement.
{"formula": "GdNi2B2C", "space_group": "I4/mmm", "property": "magnetic ground state among collinear orders", "method": {"name": "r²SCAN", "program": "dft", "known_error": "On compounds whose moments are Gd's in our tests, it told rightly whether a magnet has a net moment or is an antiferromagnet in 74 of 88, and gave a net moment to 14 of the 68 antiferromagnets. Its competing phases and elements may have used one too. Put on one zero, their energies agreed within 0.13 meV per atom in nine of ten, but about one magnetic run in fifty ended in another state."}, "notes": ["The moments are spins alone, and a site's is that within a sphere whose radius is about 0.4 of its atom's shortest bond.", "The polarisation is averaged over about 0.1 eV.", "In our tests r²SCAN made most magnetic metals' net moments too large, a few by over half. A weak moment can be several times too large, and even a large one may not be real."], "caution": "Some of these results are doubtful; see the notes after them.", "values": {"magnetic_order": "ferromagnetic", "kind_of_order_is_decided_in_this_method": false, "net_moment_μB_per_formula_unit": 7.28, "magnetisation_T": 1.3, "site_moments_μB": {"Gd": 6.93, "Ni": 0.12, "C": -0.03}, "spin_polarisation_at_fermi_level_percent": 4, "list_of_orders": [{"order": "spins opposed in half of the Gd–Gd pairs at 3.56 Å and half at 5.72 Å", "energy_meV_per_magnetic_atom": -1.1}, {"order": "parallel spins", "energy_meV_per_magnetic_atom": 0}, {"order": "spins opposed in none of the Gd–Gd pairs at 3.56 Å and all at 5.72 Å", "energy_meV_per_magnetic_atom": 6.5}, {"order": "spins opposed in all of the Gd–Gd pairs at 3.56 Å and half at 5.72 Å", "energy_meV_per_magnetic_atom": 6.8}]}, "measured": ["The measured magnetic order of its Gd atoms is antiferromagnetic, in a bunched, spiral-like pattern, by ¹⁵⁵Gd Mössbauer spectroscopy, at low temperature (Tomala et al., Physical Review B, 1998).", "A real order can be non-collinear, or repeat over a longer distance than any of the few arrangements that are calculated.", "Measured: saturation moment per atom 1.2 μB (single crystal, in a saturating field, 1.5 K, extraction magnetometry)."], "structure": {"cell": {"a": 3.566, "c": 10.261}, "sites": [["Gd", "2a", 0, 0, 0], ["Ni", "4d", 0, 0.5, 0.25], ["B", "4e", 0, 0, 0.3544], ["C", "2b", 0, 0, 0.5]], "relaxed_in": "r²SCAN", "starting_structure": "a calculated one from the Materials Project"}, "ground_state": {"method": "r²SCAN", "program": "dft", "energy_above_hull_meV_per_atom": 0}, "notes_on_the_results": {"notes": ["By their coarse meshes of k-points, the list's energies can be several meV off.", "The magnetic order is undecided, since the lowest states are too close to rank with confidence. One of them has opposed spins and no net moment, and the values are for another.", "No state is clearly lower than this one, of those found from four collinear starts. The list's distances and energies, per Gd, are from rougher runs with fewer k-points, on the structure relaxed from parallel spins. With the two compared states relaxed and with the full k-points, the best other state lies 0.1 meV per Gd lower. That is so slight that parallel spins are shown by convention."]}}